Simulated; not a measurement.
{"formula": "C10H4I2", "space_group": "P2_1/c", "property": "relaxed structure and formation energy", "method": {"name": "r²SCAN+rVV10", "program": "dft", "known_error": "On molecular and organic crystals with hydrogen in our tests, none with a Hubbard U, it put 14 formation energies 0.1 eV per atom below their measured enthalpies, and made volumes 5% too small, on average. Its competing phases and elements may have used any of our builds. Put on one zero, their energies agreed within 0.13 meV per atom in nine of ten, but about one magnetic run in fifty ended in another state."}, "notes": ["The values with spin–orbit coupling rest on a further run, with no atom moved. All the others leave it out.", "The hull is built from a list of measured and predicted phases of these elements, in the same method. Most of those were relaxed by a learned potential and then loosely by DFT, which in a few left the potential's cell as it was.", "The formation energy leaves out zero-point energy, which matters with so much hydrogen.", "The cohesive energy is relative to free atoms, and not to free molecules.", "An organic compound can lie far above the hull and still keep, since its bonds change only over high barriers.", "The groups are judged by their atoms' distances, and leave out bonds to metals.", "A label such as C1 counts that element's sites, in the structure's order.", "The formation energy is relative to graphite, H₂ molecules and solid I₂.", "Our list of phases has no other structure of this formula, so none was compared.", "In a crystal of molecules, the gap in r²SCAN+rVV10 was typically 35 to 45% narrower than by G₀W₀ in our tests."], "values": {"formation_energy_eV_per_atom": 0.413, "energy_above_hull_meV_per_atom": 493, "cohesive_energy_eV_per_atom": 5.17, "band_gap_eV": 2.77, "gap_is_direct": true, "least_direct_gap_eV": 2.77, "density_g_per_cm3": 2.59, "volume_Å3_per_atom": 15.14, "magnetic_order": "none", "formation_energy_with_spin_orbit_eV_per_atom": 0.415, "band_gap_with_spin_orbit_eV": 2.72, "least_direct_gap_with_spin_orbit_eV": 2.72, "covalent_groups_of_non_metals_per_formula_unit": {"C10H4I2": 1}, "dimensions_of_bonding": 0, "is_polar": false, "nearest_neighbours_Å": {"C–H": 1.08, "C–C": 1.22, "C–I": 1.98}, "neighbours": {"C1": "3 C (1 at 1.40, 1 at 1.41 and 1 at 1.42 Å)", "C2": "2 C at 1.22 and 1.42 Å (178° apart)", "C3": "1 C at 1.22 Å and 1 I at 1.98 Å (C–C–I 177°)", "C4 and C5": "1 H at 1.08 Å and 2 C at 1.38 to 1.41 Å (C–C–C 120 to 121°)", "H1 and H2": "1 C at 1.08 Å", "I": "1 C at 1.98 Å"}, "lowest_mixture_of_other_formulas": [{"formula": "C", "share_of_atoms": 0.562}, {"formula": "CH4", "space_group": "I-43m", "share_of_atoms": 0.312, "formation_energy_eV_per_atom": -0.258, "structure_is_from": "the Materials Project"}, {"formula": "I2", "share_of_atoms": 0.125}], "energy_above_that_mixture_meV_per_atom": 493}, "measured": ["Measured at 150 K: a = 4.153 Å, b = 17.154 Å, c = 7.844 Å and β = 116.49° (Physical chemistry chemical physics : PCCP, 2021; COD 7242123). The relaxed volume is 3.1% smaller. In the measured cell, the relaxed fractional coordinates put every atom but H within 0.07 Å of its measured place, and every H within 0.35 Å. A measured place of H is often rough, above all where it was found with X-rays, which hardly see H and put it too near the atom that it is bonded to. One C atom's nearest C in the measured crystal lies at 1.19 Å, and in the relaxed one those two lie 1.22 Å apart. Either the calculation or the measurement may be at fault, since published coordinates are often much less sure than the cell.", "Measured: volume 15.63 Å³/atom (150 K, diffraction).", "Measured: volume 16.22 Å³/atom (293 K, diffraction)."], "structure": {"cell": {"a": 4.124, "b": 16.77, "c": 7.827, "beta": 116.46}, "sites": [["C", "4e", 0.0067, 0.049, 0.1467], ["C", "4e", 0.0099, 0.0993, 0.2928], ["C", "4e", 0.0073, 0.1438, 0.4148], ["C", "4e", 0.239, 0.5639, 0.5444], ["C", "4e", 0.2458, 0.5157, 0.6891], ["H", "4e", 0.4279, 0.613, 0.5773], ["H", "4e", 0.4386, 0.5276, 0.8357], ["I", "4e", 0.0086, 0.2216, 0.606]], "relaxed_in": "r²SCAN+rVV10", "before_relaxation": {"source": "a measured one from the Crystallography Open Database", "space_group": "P2_1/c", "cell": {"a": 4.153, "b": 17.154, "c": 7.844, "beta": 116.49}, "sites": [["C", "4e", 0.0069, 0.0479, 0.1439], ["C", "4e", 0.0161, 0.1008, 0.2931], ["C", "4e", 0.0203, 0.1438, 0.4133], ["C", "4e", 0.227, 0.5644, 0.545], ["C", "4e", 0.2351, 0.5155, 0.6881], ["H", "4e", 0.38, 0.615, 0.589], ["H", "4e", 0.381, 0.526, 0.787], ["I", "4e", 0.0193, 0.2201, 0.6025]]}}, "notes_on_the_results": {"notes": ["DFT reaches this structure both by itself and after a learned potential has taken the relaxation's first steps. No distortion of lower symmetry was looked for, except any that an order of spins or orbitals brings, so the crystal may be unstable against one.", "The strongest bonds, judged by their lengths, form separate C₁₀H₄I₂ groups, and the shortest contact between those is H–H at 2.56 Å. Between atoms other than H it is C–I at 3.31 Å.", "No moments survive from a start with parallel spins.", "The band gap is direct, at Γ. The valence bands are as high at the zone-boundary point k = (0.5, 0, 0), to within 0.01 eV. Here k is in the reciprocal axes of the conventional cell."]}, "run_times": {"relaxation_and_ground_state": ["The learned potential PET-MAD, first guess at the structure, which DFT may not use (32 atoms): 23 s on 4 vCPUs (AMD EPYC).", "r²SCAN+rVV10 single point, 2 runs (32 atoms, spin-polarised): 7 s (20 k-points) and 8 s (18 k-points) on 16 vCPUs (AMD EPYC).", "r²SCAN+rVV10 single point (32 atoms, 18 k-points): 14 s on 4 vCPUs (AMD EPYC).", "r²SCAN+rVV10 relaxation, 5 runs (32 atoms): from 10 s (24 k-points, 2 steps) to 25 s (18 k-points, 12 steps) on 16 vCPUs, summing to 77 s.", "r²SCAN+rVV10 single point with band energies, 3 runs (32 atoms, 24 k-points): from 6 s (bands at 10 k-points) to 14 s (bands at 63 k-points) on 16 vCPUs (AMD EPYC), summing to 27 s.", "r²SCAN+rVV10+SOC single point with band energies (32 atoms, 18 k-points, bands at 12 k-points): 17 s on 16 vCPUs (AMD EPYC).", "Together these used 39 vCPU-minutes."]}}